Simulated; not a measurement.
{"formula": "GaAl(BO3)2", "space_group": "R-3", "property": "phonon spectrum", "method": {"name": "harmonic phonons by finite displacements in r²SCAN", "program": "The DFT code for the forces and phonopy 4.13 for the interpolation, with our own scripts for the force constants and sums", "known_error": "In our tests of r²SCAN on insulators without moments, the highest optical frequency at Γ, without any longitudinal shift, was typically 1.3% from the measured one (91 crystals) and the entropy at 298 K 1.2% (62), with nine in ten within about 6 and 4%, but one soft polar mode was 30% too low."}, "notes": ["The force constants are from frozen waves at 8 distinct wavevectors, on a superlattice that is at least 13 Å across.", "The LO–TO splitting is from Born charges and ε∞ found by perturbation theory with r²SCAN.", "The optical frequencies at Γ are without the shift of the longitudinal modes.", "The sums over the modes are given whether or not the crystal survives to each temperature, and leave out anharmonicity and thermal expansion.", "An instability between the calculated wavevectors could be missed, as could a weak one to a uniform strain.", "The Debye temperature is that of a Debye spectrum with the same mean frequency, and can lie far from the usual one, which rests on the sound waves.", "The dispersion's lines are in the reciprocal axes of the conventional cell, and run from Γ up to the wave that doubles the primitive cell. A point with * is interpolated, which is least sure for the lowest branches, and can make a real mode imaginary. At ζ = 0 the longitudinal modes have their shift for that direction.", "Wavevectors q are in the reciprocal axes of the conventional cell.", "The remaining notes are on the crystal's structure and ground state.", "The gap in r²SCAN is typically 20 to 30% too narrow, by our tests."], "values": {"has_imaginary_modes": false, "highest_frequency_cm-1": 1437, "optical_frequencies_at_gamma_cm-1": [257, 257, 265, 307, 307, 336, 336, 424, 424, 428, 432, 453, 453, 485, 530, 680, 680, 704, 712, 712, 757, 939, 960, 1255, 1255, 1260, 1260], "highest_longitudinal_frequency_at_gamma_cm-1": 1437, "frequencies_at_zone_boundary_cm-1": {"q = (0, 0, 3/2)": [157, 157, 180, 180, 238, 305, 311, 311, 376, 376, 391, 407, 407, 453, 463, 463, 499, 522, 694, 694, 696, 696, 795, 830, 950, 950, 1257, 1257, 1258, 1258], "q = (0, 1/2, 1)": [179, 187, 191, 268, 272, 312, 315, 349, 351, 371, 373, 426, 436, 452, 458, 465, 490, 508, 638, 652, 707, 708, 724, 744, 954, 958, 1259, 1297, 1320, 1373], "q = (1/2, 0, 1/2)": [184, 192, 228, 230, 268, 278, 346, 362, 371, 373, 378, 409, 420, 428, 456, 468, 476, 489, 643, 656, 700, 713, 734, 740, 953, 956, 1279, 1282, 1357, 1367]}, "dispersion_cm-1": {"(ζ, 0, 0)": {"ζ = 0": [0, 0, 0, 257, 265, 282, 307, 307, 336, 339, 424, 424, 428, 432, 453, 485, 530, 569, 680, 680, 704, 712, 735, 757, 939, 960, 1255, 1260, 1260, 1437], "ζ = 3/4": [148, 156, 202, 254, 282, 294, 305, 336, 343, 380, 391, 411, 432, 444, 452, 475, 495, 500, 659, 680, 694, 701, 761, 770, 949, 955, 1257, 1283, 1312, 1326], "ζ = 3/2": [179, 187, 191, 268, 272, 312, 315, 349, 351, 371, 373, 426, 436, 452, 458, 465, 490, 508, 638, 652, 707, 708, 724, 744, 954, 958, 1259, 1297, 1320, 1373]}, "(ζ, ζ, 0)": {"ζ = 0": [0, 0, 0, 257, 265, 282, 307, 307, 336, 339, 424, 424, 428, 432, 453, 485, 530, 569, 680, 680, 704, 712, 735, 757, 939, 960, 1255, 1260, 1260, 1437], "ζ = 1/3*": [186, 196, 197, 248, 285, 304, 332, 340, 370, 378, 388, 405, 413, 427, 448, 468, 490, 496, 662, 669, 684, 690, 732, 733, 955, 957, 1287, 1294, 1347, 1360], "ζ = 1/2": [179, 187, 191, 268, 272, 312, 315, 349, 351, 371, 373, 426, 436, 452, 458, 465, 490, 508, 638, 652, 707, 708, 724, 744, 954, 958, 1259, 1297, 1320, 1373]}, "(0, 0, ζ)": {"ζ = 0": [0, 0, 0, 257, 257, 307, 307, 336, 336, 339, 424, 424, 428, 449, 453, 453, 517, 530, 680, 680, 712, 712, 757, 854, 939, 960, 1255, 1255, 1260, 1260], "ζ = 3/4*": [85, 85, 149, 232, 232, 306, 306, 330, 356, 356, 412, 417, 417, 452, 460, 460, 506, 527, 684, 684, 707, 707, 772, 845, 942, 957, 1255, 1255, 1260, 1260], "ζ = 3/2": [157, 157, 180, 180, 238, 305, 311, 311, 376, 376, 391, 407, 407, 453, 463, 463, 499, 522, 694, 694, 696, 696, 795, 830, 950, 950, 1257, 1257, 1258, 1258]}}, "density_of_states": {"bin_width_cm-1": 100, "percent_of_modes": [0, 8, 10, 18, 21, 3, 10, 10, 0, 7, 0, 0, 7, 5, 0]}, "mean_frequency_cm-1": 589, "mean_frequency_by_element_cm-1": {"Ga": 229, "Al": 407, "B": 917, "O": 570}, "debye_temperature_of_the_mean_frequency_K": 1130, "widest_gap_cm-1": 291, "branch_groups": [{"branches": 18, "range_cm-1": [0, 569], "kinetic_energy_percent": {"O": 59, "Ga": 16, "Al": 16}}, {"branches": 6, "range_cm-1": [638, 854], "kinetic_energy_percent": {"O": 73, "B": 25}}, {"branches": 2, "range_cm-1": [939, 960], "kinetic_energy_percent": {"O": 99}}, {"branches": 4, "range_cm-1": [1251, 1437], "kinetic_energy_percent": {"B": 73, "O": 26}}], "zero_point_energy_meV_per_atom": 109.6, "vibrational_free_energy_meV_per_atom": {"50 K": 110, "100 K": 109, "200 K": 106, "298 K": 97, "600 K": 43, "1000 K": -77}, "vibrational_entropy_J_per_K_mol_atoms": {"50 K": 0.2, "100 K": 1.3, "200 K": 5.8, "298 K": 10.7, "600 K": 23.1, "1000 K": 34.3}, "isochoric_heat_capacity_J_per_K_mol_atoms": {"50 K": 0.6, "100 K": 3.4, "200 K": 10.0, "298 K": 14.4, "600 K": 20.7, "1000 K": 23.1}, "isochoric_specific_heat_at_298_K_J_per_g_K": 0.672, "mean_on_site_force_constant_N_per_m": {"Ga": 262, "Al": 295, "B": 641, "O": 381}, "rms_displacement_along_one_axis_at_298_K_Å": {"Ga": 0.056, "Al": 0.056, "B": 0.059, "O": 0.061}, "rms_displacement_along_one_axis_at_0_K_Å": {"Ga": 0.035, "Al": 0.042, "B": 0.049, "O": 0.049}, "rms_displacement_by_axis_at_298_K_Å": {"Ga": {"c": 0.057, "perpendicular to c": 0.055}, "Al": {"c": 0.058, "perpendicular to c": 0.055}, "B": {"c": 0.067, "perpendicular to c": 0.055}, "O": {"c": 0.069, "perpendicular to c": 0.057}}}, "structure": {"cell": {"a": 4.519, "c": 13.97}, "sites": [["Ga", "3a", 0, 0, 0], ["Al", "3b", 0, 0, 0.5], ["B", "6c", 0, 0, 0.2482], ["O", "18f", 0.0094, 0.3092, 0.2482]], "relaxed_in": "r²SCAN", "starting_structure": "a calculated one from the Alexandria database"}, "ground_state": {"method": "r²SCAN", "program": "dft", "energy_above_hull_meV_per_atom": 0, "magnetic_order": "none"}, "notes_on_the_results": {"notes": ["The zone's boundary is listed only where a wave doubles the cell. The softest mode there has 69% of its kinetic energy on Ga and 24% on O, and moves the atoms mostly perpendicular to c. Ga moves furthest."]}, "run_times": {"this_property": ["r²SCAN single point, 51 runs: from 5 s (10 atoms, 128 k-points) to 17 s (20 atoms, 64 k-points) on 4 vCPUs (AMD EPYC), summing to 12 min.", "r²SCAN single point, 60 runs (40 atoms, 32 k-points): 7 to 16 s each on 16 vCPUs (AMD EPYC), summing to 11 min.", "r²SCAN DFPT permittivity and Born charges with their ground state (10 atoms, 100 k-points, further k-points of its own for the field's response): 7 s on 16 vCPUs (AMD EPYC).", "phonopy, phonon spectrum and thermal properties from given force constants (10 atoms): 7 s on 4 vCPUs (AMD EPYC).", "phonopy, phonon density of states from given force constants (10 atoms): 5 s on 4 vCPUs (AMD EPYC).", "phonopy, phonon dispersion from given force constants (10 atoms): 2 s on 4 vCPUs (AMD EPYC).", "Together these used 3.8 vCPU-hours."]}}